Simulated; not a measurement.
{"film": "amorphous Ga–Zn oxide (Ga:Zn = 1:1)", "defect": "an oxygen vacancy", "method": "Plane-wave PAW DFT in VASP 6.6.1, with the potentials In_d, Ga_d_GW, Zn, O and H, at 450 eV, in a periodic amorphous cell of about 72 metal atoms, made self-consistent at the one k-point (¼, ¼, ¼). Each run begins with a rough one in PBEsol, which in a charged cell gives a BRMIX warning, as it starts from neutral atoms. Every run is a single point at a structure that r²SCAN relaxed in our DFT code, in a cell that a learned potential had quenched. A defect's structure is a minimum from a search about one site. It needn't be the lowest there, nor its charge the stable one. The cell has one defect for about 100 O, and a uniform background cancels any charge. Its O are matched to the perfect film's by the least movement, which also names any vacant site, and a distance from the defect is from the nearest of that site and its H. r²SCAN and LAK are meta-GGAs, and HSE06 is a screened hybrid. A shift is a core electron's binding energy, as XPS sees it, less its element's mean in the perfect cell. An initial-state shift has no hole, and is that of the depth of r²SCAN's 1s level, for the metals too. A shift with the hole comes from the cost in total energy of taking an electron from one atom's O 1s, In 3d, Ga 2p or Zn 2p shell and out of the cell, while the valence electrons relax, without spin, and the atoms and the other core electrons are held. That cost less the 1s level's depth is set against its mean over eight O, or two atoms of that metal, drawn at random from the perfect cell, and the difference is added to the initial-state shift. A defect's cell is aligned with the perfect one on the levels of the half of the atoms that lie furthest from the defect. The atoms described are any hydroxyl's O, the nearest metal to any H on metal and, where electrons are trapped, the nearby metal or pair of metals whose spheres gain most s electrons in r²SCAN. Beside an H, those must also match the metals that hold the electrons in our DFT code. If that leaves no O or no metal, the most changed one is added, which is that within 4 Å whose 1s level the defect moves most, up or down. In, Ga and Zn count as bonded to O within 2.65, 2.35 and 2.5 Å, and to H within 2.45, 2.2 and 2.25, and H to O within 1.3.", "film's_making": "The film is modelled by 8 cubic, periodic and stoichiometric cells of 162 atoms, with no surface and no hydrogen of their own. A learned potential cooled each from a melt, at 10 K/ps from 1,900 to 700 K, at no pressure. r²SCAN relaxed the cells to zero pressure, though a cube keeps a shear stress of about 1 GPa, and aged them: it put a vacancy (neutral, and +2) or a proton at each O, or a hydride beside each metal atom, relaxed, undid that and relaxed again, and kept any form that was over 0.04 eV lower with no O–O or metal–metal bond. A wider search can still find lower ones. A sputtered or ALD film isn't made so, and its structure may differ.", "known_errors": "An initial-state shift can have the wrong sign beside a defect: in our first 450 or so defects, r²SCAN's hole added 0.4 to 1.0 eV at a hydroxyl, and took 0.3 to 1.0 eV from a metal with trapped electrons, 0.2 ± 0.1 from a hydride's metal and 0.1 ± 0.2 from an O beside a vacancy. Beside a charged defect that was alone, with no free carriers, the shifts would be roughly 0.2 eV higher for each positive charge and lower for each negative one, which can be 100% of them, and that isn't added. The few drawn atoms leave the zero of the shifts with a hole unsure by about 0.04 eV, or 8% of a shift of 0.5 eV. In five defects' cells, a cutoff of 600 eV or four k-points moved r²SCAN's shifts by at most 0.01 eV, or 2% of their mean size. Between gases, such shifts were within about 5% of those of PySCF with all electrons, though each metal had only two or three gases. No larger cell was tried, and no second code has repeated a film.", "lab_check": "Against hydroxyls' measured O 1s shifts in eight crystalline hydroxides and oxyhydroxides, r²SCAN's were 14% (0.16 eV) off on average, mostly too small, which passes our bar of 25%. LAK's and HSE06's were 12% off. In amorphous InGaZnO₄, ZnGa₂O₄ and ZnAl₂O₄, seven separations of O 1s from a metal's line, less the same in that metal's own oxide, were 92% (0.23 eV) off in r²SCAN, which misses that bar, though the sources themselves scatter by 0.1 to 0.3 eV. The shifts of metal–metal bonds in GaSe and InSe had the right sign and were 33% too small, but are too few for a test. No shift at a vacancy or a hydride was checked.", "series": "XPS shifts: oxygen vacancies in amorphous Ga–Zn oxide (Ga:Zn = 1:1)", "cell": {"name": "cell 3, site 89", "atoms_with_no_defect": "Ga36 Zn36 O90", "side_Å": 12.71, "film's_density_g/cm³": 5.17}, "charge": "0", "metals_about_the_vacant_site_in_the_perfect_film": "GaZn3", "atoms_within_4_Å_of_the_defect_or_described_below,_by_their_numbers_in_this_cell,_xyz_in_Å": "the vacant site: 0.00 0.00 0.00; Zn 36: -0.07 -0.32 -1.57; Ga 14: -0.86 -1.10 0.84; Zn 58: -0.58 1.61 0.48; O 108: -2.26 1.66 -0.43; O 141: -0.45 -1.12 2.63; O 119: 0.89 2.77 -0.19; O 147: 1.25 -1.88 -1.84; O 145: -1.81 -1.17 -2.01; O 95: -1.05 1.43 2.37; Ga 16: -2.82 0.01 -0.95; Zn 60: 2.32 1.80 0.71; O 120: 1.88 0.71 2.29; O 154: -2.82 -1.04 0.62; O 107: -0.61 -2.99 0.36; O 73: -0.21 1.11 -2.87; O 153: 3.20 0.24 -0.08; Ga 21: 1.16 -3.02 -0.35; Zn 45: 2.78 -0.87 1.52; Ga 1: 0.38 0.52 3.31; O 83: 2.11 -2.58 1.13; Zn 65: 0.46 2.84 -2.19; Zn 42: 3.15 -0.94 -1.56", "atoms": [{"line": "O 1s of atom 154", "is": "the most changed O within 4 Å", "neighbours_(and_how_many_O_each_metal_has)": "Ga at 1.85 Å (4 O), Ga at 1.89 Å (4 O), Ga at 1.98 Å (3 O)", "from_the_defect_Å": 3.07, "in_the_perfect_film": "Ga at 1.86 Å (4 O), Ga at 1.90 Å (4 O), Ga at 1.90 Å (4 O)", "moved_from_there_Å": 0.03, "initial-state_shift_in_r²SCAN_eV": 0.43, "of_which_the_change_from_the_perfect_film_eV": -0.25, "shift_with_the_hole_eV": {"r²SCAN": 0.35, "LAK": 0.37, "HSE06": 0.38}}, {"line": "Ga 2p of atom 14", "is": "a metal with a share of the trapped electrons", "neighbours": "O at 1.84, 1.97 and 1.98 Å; nearest metal Zn at 2.65 Å", "from_the_defect_Å": 1.62, "in_the_perfect_film": "O at 1.80, 1.83, 1.90 and 1.91 Å; nearest metal Ga at 2.95 Å", "moved_from_there_Å": 0.21, "s_electrons_gained_in_r²SCAN": 0.1, "initial-state_shift_in_r²SCAN_eV": 0.32, "of_which_the_change_from_the_perfect_film_eV": 0.1, "shift_with_the_hole_eV": {"r²SCAN": -0.18, "LAK": -0.18, "HSE06": -0.19}}], "other_atoms_within_4_Å": {"columns": "the atom (and its neighbours), its distance from the defect in Å, its initial-state shift in r²SCAN, and the change in that from the perfect film, in eV", "rows": ["Zn 36 (3 O, was 4 O) 1.61 0.83 0.72", "Zn 58 (3 O, was 4 O) 1.78 0.60 0.58", "O 108 (GaZn2) 2.84 -0.48 0.01", "O 141 (Ga2Zn) 2.89 -0.35 -0.14", "O 119 (Zn4) 2.91 0.46 0.04", "O 147 (GaZn3) 2.91 0.91 -0.01", "O 145 (Ga2Zn) 2.94 -0.14 -0.13", "O 95 (Ga2Zn) 2.96 -0.23 -0.04", "Ga 16 (4 O) 2.97 -0.18 -0.10", "Zn 60 (4 O) 3.02 0.24 -0.01", "O 120 (GaZn2) 3.05 -0.67 0.01", "O 107 (Ga3) 3.07 0.59 -0.22", "O 73 (GaZn2) 3.08 -0.41 -0.03", "O 153 (Zn4) 3.21 -0.50 -0.18", "Ga 21 (4 O) 3.25 0.29 -0.07", "Zn 45 (4 O) 3.28 -0.40 -0.06", "Ga 1 (5 O) 3.37 -0.22 -0.08", "O 83 (GaZn2) 3.52 -0.23 -0.02", "Zn 65 (4 O) 3.61 -0.31 0.05", "Zn 42 (4 O) 3.63 -0.07 -0.02"]}, "initial-state_shifts_in_r²SCAN_of_the_cell's_89_O": {"mean_change_from_the_perfect_film_of_the_12_within_4_Å_eV": -0.08, "greatest_eV": {"here": 1.04, "at_the_same_sites_in_the_perfect_film": 1.06}, "number_over_+0.8_eV": {"here": 4, "at_the_same_sites_in_the_perfect_film": 5}}, "mean_seconds_for_one_hole_on_16_vCPUs,_with_the_last_two_starting_from_r²SCAN's_orbitals": {"the start in PBEsol": 308, "r²SCAN": 532, "LAK": 516, "HSE06": 3542}, "run_times": ["r²SCAN ground state, with core levels and field gradients, in VASP, 2 runs (161 to 162 atoms): 385 to 504 s each on 16 vCPUs (Intel Xeon).", "single points with a core hole in r²SCAN, then LAK, then HSE06, in VASP, 2 runs (161 atoms): 3,223 to 6,575 s each on 16 vCPUs (AMD EPYC, Intel Xeon).", "LAK ground state, with core levels and field gradients, in VASP (161 atoms): 449 s on 16 vCPUs (Intel Xeon).", "HSE06 ground state, with core levels and field gradients, in VASP (161 atoms): 2,386 s on 16 vCPUs (AMD EPYC)."]}